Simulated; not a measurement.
{"formula": "MnInTiTe3", "space_group": "P2_1/m", "property": "electric field gradients and quadrupole couplings", "method": {"name": "r²SCAN+rVV10", "program": "dft", "known_error": "In our tests on 74 crystals, none a known magnet or with a U, 83 quadrupole couplings lay typically 10% from the measured ones, but small ones can be far off, and in four salts with nearly degenerate d orbitals Fe's Mössbauer splittings were mostly 1.6 to 3 times too large."}, "notes": ["The gradients are for atoms at rest. Vzz is the tensor's principal value of largest size. A coupling is the size of eQVzz/h, for the isotope's tabulated quadrupole moment Q (Stone, IAEA, INDC(NDS)-0833, 2021). A site's number counts its element's sites in the structure's order.", "Spin–orbit coupling is left out, which can move the gradients at and beside In and Te. In our tests it moved some heavy elements' by next to nothing, and Bi's in Bi₂Se₃ by over half.", "The gradients are those of the magnetic state, whose order, uneven filling of the orbitals or slight distortion can give a site a gradient or an asymmetry that the structure's symmetry forbids. Where it makes a site's atoms differ, the largest is given. An NQR line leaves out the hyperfine field of that order, which would split it.", "The remaining notes are on the crystal's structure and ground state.", "r²SCAN+rVV10 can choose the wrong magnetic order, or give one to a crystal that really has none."], "caution": "Some of these results are doubtful; see the notes after them.", "structure": {"cell": {"a": 4.073, "b": 10.775, "c": 7.662, "beta": 103.91}, "sites": [["Mn", "2e", 0.4873, 0.25, 0.0765], ["In", "2e", 0.2051, 0.25, 0.4816], ["Ti", "2a", 0, 0, 0], ["Te", "2e", 0.8918, 0.25, 0.8462], ["Te", "4f", 0.3678, 0.5424, 0.7353]], "relaxed_in": "r²SCAN+rVV10", "starting_structure": "a calculated one from the Open Quantum Materials Database"}, "values": {"sites": {"Mn": {"Vzz_1e21_V_per_m2": 2.96, "asymmetry": 0.04, "isotope": "55Mn", "quadrupole_coupling_size_MHz": 23.6, "highest_NQR_line_MHz": 7.08}, "In": {"Vzz_1e21_V_per_m2": 1.74, "asymmetry": 0.84, "Vzz_axis": "along b", "isotope": "115In", "quadrupole_coupling_size_MHz": 32.5, "highest_NQR_line_MHz": 5.09}, "Ti": {"Vzz_1e21_V_per_m2": 4.13, "asymmetry": 0.26, "isotope": "49Ti", "quadrupole_coupling_size_MHz": 24.7, "highest_NQR_line_MHz": 5.25}, "Te1": {"Vzz_1e21_V_per_m2": -5.36, "asymmetry": 0.47}, "Te2": {"Vzz_1e21_V_per_m2": -4.01, "asymmetry": 0.67}}}, "ground_state": {"method": "r²SCAN+rVV10", "program": "dft", "energy_above_hull_meV_per_atom": 68, "magnetic_order": "antiferromagnetic"}, "notes_on_the_results": {"notes": ["By Löwdin's projections, In's p orbital along the axis of Vzz holds 0.38 electrons, and the two across it 0.42 each on average. These counts move charge from anions to cations, so they compare only between sites with like neighbours, and to about 0.03 electron. In our tests an imbalance of under 0.2 electron followed the gradient poorly.", "Where the asymmetry is near 1, Vzz's sign and axis say little.", "The remaining notes are on the crystal's structure and ground state.", "The crystal's relaxation began in space group Cmcm with 12 atoms in the primitive cell, and didn't keep that symmetry.", "The ground state's band edges weren't searched for again with spin–orbit coupling, so its gap with that may be too wide.", "Calculated moments can open a gap as narrow as this crystal's in one that is really a metal, as r²SCAN's do in TaSe₂, though a real gap may also be wider."]}, "run_times": {"this_property": ["r²SCAN+rVV10 single point with electric field gradients (24 atoms, 60 k-points, spin-polarised): 39 s on 16 vCPUs (AMD EPYC).", "r²SCAN+rVV10 single point (24 atoms, 60 k-points, spin-polarised): 80 s on 16 vCPUs (Intel Xeon).", "Together these used 32 vCPU-minutes."]}}